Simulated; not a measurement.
{"formula": "Mo6Fe6C", "space_group": "Fd-3m", "property": "plasma frequency and Fermi velocity", "method": {"name": "r²SCAN", "program": "The DFT code and BoltzTraP2 26.3.1", "known_error": "In our tests on 28 metals, its plasma frequencies missed the measured ones by 13% in the median and were mostly too high, most of all in the magnets Fe and FeSn, at 1.7 and 2.6 times the measured."}, "notes": ["BoltzTraP2 interpolated the bands from 413 irreducible k-points. The sums over the Fermi surface are at 300 K, without spin–orbit coupling. The plasma frequency is Drude's, unscreened. All electrons are taken to have one mean free path λ, which isn't calculated. Correlations that make electrons heavier are left out.", "These are the figures of the magnetic order that is given, and can change much with that order.", "The remaining notes are on the crystal's structure and ground state.", "r²SCAN puts the magnetic metals Cr, Fe and Co too low in energy beside many of their compounds, so one that has been made can seem unstable, most of all where that element is among its competing phases.", "r²SCAN can give a metal moments that are too large, or that the real one lacks, and can choose the wrong order."], "values": {"plasma_frequency_eV": 2.38, "rms_fermi_velocity_1e5_m_per_s": 1.93, "resistivity_times_mean_free_path_1e-16_ohm_m2": 18.7, "spin_polarisation_of_current_percent": 17}, "structure": {"origin_choice": 2, "cell": {"a": 11.03}, "sites": [["Mo", "48f", 0.4312, 0.125, 0.125], ["Fe", "16c", 0, 0, 0], ["Fe", "32e", 0.2071, 0.2071, 0.2071], ["C", "8b", 0.375, 0.375, 0.375]], "relaxed_in": "r²SCAN", "starting_structure": "a guess, made by putting other elements into another crystal's structure, and relaxing or resizing it with learned potentials"}, "ground_state": {"method": "r²SCAN", "program": "dft", "energy_above_hull_meV_per_atom": 68, "magnetic_order": "ferromagnetic"}, "notes_on_the_results": {"notes": ["The mean plasma frequency is 1.82 eV for the majority spin and 1.53 eV for the minority spin, which add in squares. In these sums the two spins have 0.40 and 0.35 states per eV and atom, with root-mean-square velocities of 2.02 and 1.82 × 10⁵ m/s. With one relaxation time, the current's spin polarisation is 17%, in favour of the majority spin."]}, "run_times": {"this_property": ["r²SCAN single point with band energies, 15 runs (26 atoms, 7×7×7 k-mesh, spin-polarised): from 36 s (bands at 72 k-points) to 3.2 min (bands at 160 k-points) on 16 vCPUs, summing to 25 min.", "BoltzTraP2, band interpolation and Boltzmann transport, 5 runs (26 atoms, 29 bands): from 6 s (16 irreducible k-points) to 16 s (413 irreducible k-points) on 4 vCPUs, summing to 44 s.", "Together these used 6.6 vCPU-hours."]}}